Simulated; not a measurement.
{"formula": "LaV2Al20", "space_group": "Fd-3m", "property": "relaxed structure and ground state", "method": {"name": "MS2", "program": "VASP 6.6.1", "in_general": "The crystal is relaxed with density functional theory in VASP, a plane-wave PAW code, using MS2, a meta-GGA functional, with spin. DFT starts from a learned potential's guess (PET-MAD or PET-OMat) where that lies near the starting structure, and from the starting structure too where the guess goes far. A few collinear magnetic orders are tried wherever a moment survives, and the relaxation keeps the starting symmetry unless such an order lowers it. All this is at 0 K, for perfectly ordered crystals, without zero-point energy, spin–orbit coupling, a Hubbard U or long-range dispersion forces. VASP gives the energies, forces and stresses, and our own optimiser moves the atoms and the cell, with the stress corrected for the finite cutoff. In our tests, runs on one structure settled in states up to 0.17 eV per atom apart, and volumes were up to 8% too small."}, "values": {"volume_Å3_per_atom": 16.52, "density_g_per_cm3": 3.41, "formation_energy_eV_per_atom": -0.228, "band_gap_eV": 0.0, "magnetic_order": "none"}, "structure": {"origin_choice": 2, "cell": {"a": 14.486}, "sites": [["La", "8a", 0.125, 0.125, 0.125], ["V", "16d", 0.5, 0.5, 0.5], ["Al", "16c", 0, 0, 0], ["Al", "48f", 0.4877, 0.125, 0.125], ["Al", "96g", 0.0587, 0.0587, 0.3259]], "relaxed_in": "MS2", "starting_structure": "a measured one from the Crystallography Open Database", "before_relaxation": {"space_group": "Fd-3m", "origin_choice": 2, "cell": {"a": 14.623}, "sites": [["La", "8a", 0.125, 0.125, 0.125], ["V", "16d", 0.5, 0.5, 0.5], ["Al", "16c", 0, 0, 0], ["Al", "48f", 0.4871, 0.125, 0.125], ["Al", "96g", 0.0586, 0.0586, 0.3264]]}}, "measured": ["Measured at 293 K: a = 14.623 Å (Kangas et al., Journal of Solid State Chemistry, 2012; COD 1562867). The relaxed volume is 2.8% smaller. In the measured cell, the relaxed fractional coordinates put every atom within 0.01 Å of its measured place."], "notes_on_the_results": {"notes": ["Relaxed LaV₂Al₂₀: space group Fd-3m, 46 atoms in the primitive cell, 16.52 Å³ per atom, 3.41 g/cm³", "Neighbours: La has 16 Al (4 at 3.14 and 12 at 3.21 Å). V has 12 Al (6 at 2.57 and 6 at 2.79 Å) [icosahedron]. Al1 has 12 Al at 3.10 Å and 2 La at 3.14 Å. Al2 has 2 V at 2.57 Å and 10 Al (2 at 2.71, 4 at 2.81 and 4 at 2.83 Å). Al3 has 10 Al at 2.71 to 3.10 Å, 1 V at 2.79 Å and 1 La at 3.21 Å.", "Formation energy: −0.228 eV per atom, from double hcp La (space group P6_3/mmc), bcc V (space group Im-3m) and fcc Al (space group Fm-3m).", "Magnetism: no moments survive from a start with parallel spins.", "Band gap (MS2): none, so it is a metal. The density of states at the Fermi level, averaged over about 0.1 eV, is 0.31 per eV per atom."]}, "run_times": {"this_calculation": ["The learned potential PET-OMat, first guess at the structure, which DFT may not use (46 atoms): 14 s on 4 vCPUs (AMD EPYC).", "VASP, MS2 single point, 2 runs (46 atoms): 9.6 min (2×2×2 k-mesh, spin-polarised, light settings) and 19 min (4×4×4 k-mesh) on 16 vCPUs (AMD EPYC).", "The learned potential PET-OMat, finite-difference Hessian to precondition DFT's relaxation (46 atoms): 13 s on 4 vCPUs (AMD EPYC).", "VASP, MS2 relaxation (46 atoms, 3×3×3 k-mesh, 3 steps): 41 min on 16 vCPUs (AMD EPYC).", "VASP, MS2 single point with band energies (46 atoms, 4×4×4 k-mesh, bands at 22 k-points): 78 min on 16 vCPUs (AMD EPYC).", "Together these used 39 vCPU-hours."]}}